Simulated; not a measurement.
{"formula": "Sc2SeS2", "space_group": "Immm", "property": "electronic permittivity and Born charges", "method": {"name": "HSE06 perturbation theory, with the ions held, on the structure from r²SCAN", "program": "dft", "known_error": "In our tests of HSE06 on 19 crystals without moments, the electronic permittivity was typically 2% from the measured one, and at worst 35% too low."}, "notes": ["Those differ slightly, which adds to the error of any difference between the runs, and can by itself fail a check.", "The indices and the reflectance, at normal incidence, hold well below the gap and above the vibrations, and the polarisability is by Clausius and Mossotti's relation. A single permittivity is a mean over directions, and the single index and the reflectance follow from the mean electronic permittivity. The principal indices are listed lowest first, and the birefringence is their spread.", "Tensors have x along a and y in the plane of a and b, and a Born tensor is that of the atom at its site's listed position, with a row for each direction of the field.", "The structure's stability wasn't tested in HSE06.", "The remaining notes are on the crystal's structure and ground state.", "The gap in r²SCAN is typically 20 to 30% too narrow, by our tests."], "caution": "Some of these results are doubtful; see the notes after them.", "structure": {"cell": {"a": 3.765, "b": 5.112, "c": 11.86}, "sites": [["Sc", "4i", 0, 0, 0.1631], ["Se", "2b", 0, 0.5, 0.5], ["S", "4j", 0.5, 0, 0.3098]], "relaxed_in": "r²SCAN", "starting_structure": "a calculated one, made by putting other elements into a structure from the Materials Project or the Crystallography Open Database and relaxing it with the learned potential PET-OMat"}, "values": {"electronic_permittivity": 6.88, "refractive_index": 2.62, "principal_refractive_indices": [2.545, 2.582, 2.735], "birefringence": 0.19, "reflectance_below_the_gap": 0.201, "electronic_polarisability_Å3_per_formula_unit": 18.0, "electronic_permittivity_tensor": [[7.48, 0, 0], [0, 6.48, 0], [0, 0, 6.67]], "born_charges_e": [{"site": "Sc", "mean": 3.99, "tensor": [[4.35, 0, 0], [0, 3.98, 0], [0, 0, 3.65]]}, {"site": "Se", "mean": -2.74, "tensor": [[-3.9, 0, 0], [0, -0.72, 0], [0, 0, -3.59]]}, {"site": "S", "mean": -2.62, "tensor": [[-2.4, 0, 0], [0, -3.61, 0], [0, 0, -1.86]]}]}, "ground_state": {"method": "r²SCAN", "program": "dft", "energy_above_hull_meV_per_atom": 13, "magnetic_order": "none"}, "notes_on_the_results": {"notes": ["The field's k-mesh was a little too coarse. So HSE06's response is corrected by two thirds of the change that r²SCAN shows from that mesh to a converged one, since HSE06's electronic permittivity changed by about that share in our tests. Uncorrected, the mean electronic permittivity is 6.82."]}, "run_times": {"this_property": ["HSE06 single point (5 atoms, 48 k-points): 7 s on 16 vCPUs (AMD EPYC).", "HSE06 DFPT permittivity and Born charges with their ground state, 2 runs (5 atoms): 6.3 min (48 k-points) and 12 min (144 k-points) on 16 vCPUs (AMD EPYC).", "r²SCAN DFPT permittivity and Born charges with their ground state (5 atoms, 144 k-points): 2.2 min on 4 vCPUs (AMD EPYC).", "r²SCAN DFPT permittivity and Born charges with their ground state (5 atoms, 144 k-points, 144-point k-mesh for the density and further k-points of its own for the field's response): 41 s on 4 vCPUs (AMD EPYC).", "Together these used 5.1 vCPU-hours."]}}